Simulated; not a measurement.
{"step": "AlH(CH3)2I* + TaI4* → Ta(CH3)I4* + AlH(CH3)I*", "face": "Al₃Ta(110)", "about": "Part of a network of reactions for the thermal atomic layer deposition of Al3Ta on itself. The slab was cut from the crystal at rev-vdW-DF2's lattice (a = 3.846, c = 8.550 Å), and is 8.1 Å thick, with its lowest 57% of atoms held and Al outermost. In rev-vdW-DF2 it had the lowest surface energy of 23 endings of 9 low-index faces that aren't polar, each in its smallest cell, at chemical potentials midway between those of the film's equilibria with its two neighbouring solids. In rev-vdW-DF2's tests of this slab with Cl, CO and an adatom, a finer k-mesh than the energies' moved an energy of adsorption by up to 0.01 eV (0.7%), a wider cell (where the site was the same) by 0.01 eV (0.6%), and more held layers by 0.04 eV (2.3%), where the percentages are of those energies' mean size.", "method": "Plane-wave PAW DFT in our DFT code. rev-vdW-DF2 made the structures and vibrations, from starts that learned potentials proposed, and r²SCAN+rVV10, optB88-vdW and RPBE are single points on those structures. optB88-vdW is close kin to rev-vdW-DF2, so their agreement shows little, and RPBE has no dispersion, so it binds large fragments too weakly. A star marks what is adsorbed. Each fragment is alone in its cell on a clean face, where a film that grows is crowded and rough. Energies are electronic, with no zero-point energy unless they say so. The slab is Al66Ta18, with its lowest 48 atoms held, in a cell of 1.40 nm² by 25 Å, with a dipole correction. Its k-mesh is 2×2 shifted for structures and 3×3 for energies, which are extrapolated from a Gaussian smearing of 0.2 eV. Each energy had a search for lower electronic states. rev-vdW-DF2's also tested for a magnet, and the other methods have spin only where it found one. Wavenumbers are with the slab held still, so by the reduced mass the stretch of a bond to one of its atoms is too low, by up to about half where that atom is much the lighter. Reactants and products are each at their lowest found, and apart, from runs that aren't among those timed here. Atoms count as bonded within 1.22 times the sum of their covalent radii plus 0.1 Å, and hollows of different stacking aren't told apart.", "search": "The learned potential PET-MAD began 36 scans and 80 guesses with the bonds half made, and refined the lowest, which it also tried at 24 other places. Another learned potential climbed from 32 copies of the lowest tops. DFT tried 1 of the lowest paths, and a lower one may exist. Moves between sites and conformers are taken to be faster than the step. One calculator jumped between all these structures, which is the likely cause of any warning on its trajectory's energy.", "known_errors": ["Against 15 barriers of small molecules on Ru, Rh, Ir and NiAl, derived from measurements (three are those of functionals that match molecular beams, one of them RPBE), the mean absolute error was 0.41 eV (46% of the mean size) in rev-vdW-DF2, 0.50 (55%) in r²SCAN+rVV10, 0.35 (39%) in optB88-vdW and 0.16 (18%) in RPBE. On average rev-vdW-DF2 put the 7 from the gas 0.56 eV (77%) too low, the 5 splittings on the surface 0.29 eV (31%) too low and the 3 recombinations 0.28 eV (22%) too high. In rev-vdW-DF2, 29 differences between them of over 0.2 eV (0.87 on average) were 58% off, and 86% had the right sign. So rev-vdW-DF2 missed our pass mark (0.2 eV and 25%, with differences under 50% off and 85% right in sign). RPBE met it. Trends between faces are barely tested. No measured case had a halogen, a precursor or a large ligand, or was on Mo or a silicide.", "In all 26 whole reactions that were checked against tabulated enthalpies (of metal halides, carbonyls and RuO₄), all four methods put the way from the gaseous precursor to the film too far uphill, by a mean 1.6 to 1.9 eV a molecule (47% to 57% of the mean size). Their spread doesn't show this error, and how it's shared among the steps is unknown.", "A random 162 steps were searched again on PET-MAD alone, about three times as hard and from another seed. In rev-vdW-DF2 its top was over 0.1 eV lower (about 14% of a typical barrier) in 24, and that much higher in 11. Only 10 of the lower ones were converged saddles that lead to the products, and those were at most 0.5 eV lower.", "As a test of the program alone, VASP made r²SCAN+rVV10 single points on the same structures for 1099 steps of smaller fragments without spin. Its barriers differed from our DFT code's by a mean 0.004 eV (0.6% of their mean size), and by at most 0.03."], "outcome": "On the lowest proposed path DFT found no saddle, and its start relaxed straight to the products. The top is no stationary point: DFT relaxed it with its reacting coordinates held where PET-MAD's path was highest, and with springs on any other bond within the adsorbate that was about to part.", "top_above_the_reactants_eV": {"rev-vdW-DF2": 1.55, "r²SCAN+rVV10": 1.51, "optB88-vdW": 1.7, "RPBE": 2.17, "range": "0.66 eV, 38% of their mean size (0.19 eV without RPBE)"}, "reaction_energy_eV": {"rev-vdW-DF2": 0.64, "r²SCAN+rVV10": 0.35, "optB88-vdW": 0.73, "RPBE": 0.77, "range": "0.42 eV, 67% of their mean size (0.38 eV without RPBE)", "signs": "agree"}, "rates": {"about": "By transition-state theory, at kT/h over the highest in free energy of the top and the two sides, with no tunnelling, diffusion or count of equivalent paths. Where two fragments meet, a constant is per site, and is to be multiplied by both coverages. The adsorbate's atoms vibrate harmonically on a rigid slab, with imaginary modes and those under 50 cm⁻¹ raised to that, which understates the entropy of what is loosely bound.", "°C": [200, 300, 400], "forward": {"rev-vdW-DF2_zero_point_change_to_the_top_eV": 0.0, "rev-vdW-DF2_prefactor_over_the_top_at_300_°C_per_s": "1.0e+11", "log10_rate_constant_per_s": {"rev-vdW-DF2": [-5.4, -2.6, -0.6], "r²SCAN+rVV10": [-5.0, -2.3, -0.3], "optB88-vdW": [-7.0, -3.9, -1.7], "RPBE": [-12.0, -8.0, -5.2], "range": [7.0, 5.7, 4.9], "range_without_RPBE": [2.0, 1.6, 1.4]}}, "backward": {"rev-vdW-DF2_zero_point_change_to_the_top_eV": -0.02, "rev-vdW-DF2_prefactor_over_the_top_at_300_°C_per_s": "1.1e+12", "log10_rate_constant_per_s": {"rev-vdW-DF2": [2.5, 4.1, 5.3], "r²SCAN+rVV10": [-0.2, 2.0, 3.5], "optB88-vdW": [1.9, 3.7, 4.9], "RPBE": [-2.7, -0.1, 1.7], "range": [5.2, 4.2, 3.6], "range_without_RPBE": [2.7, 2.1, 1.8]}}}, "in_rev-vdW-DF2": {"apart": {"AlH(CH3)2I*": "H to 1 Al; I to 1 Al", "TaI4*": "Ta to 4 Al and 1 Ta; I to 2 Al (×2); I to 1 Al (×2)", "AlH(CH3)I*": "Al to 3 Al and 1 Ta; H to 1 Al; I to 1 Al", "Ta(CH3)I4*": "Ta to 3 Al; I to 2 Al (×2); I to 1 Al (×2)"}, "along_the_path": {"top": {"eV_against_the_top_on_the_structures_mesh": 0.0, "parting_Al1–C2_Å": 2.67, "forming_C2–Ta12_Å": 3.44, "bonded": "Al to 3 Al and 1 Ta; C to 1 Al (×2); H to 1 Al; I to 1 Al (×2); Ta to 4 Al and 1 Ta; I to 2 Al (×2)"}, "after": {"eV_against_the_top_on_the_structures_mesh": -0.69, "parting_Al1–C2_Å": 3.3, "forming_C2–Ta12_Å": 2.36, "bonded": "Al to 3 Al and 1 Ta; C to 1 Al; H to 1 Al; I to 1 Al (×3); Ta to 4 Al and 1 Ta; I to 2 Al"}}, "at_the_top": {"bonds_to_the_slab_Å": {"Al1–Al(s)": [2.64, 2.67, 3.09], "Al1–Ta(s)": [2.77], "C2–Al(s)": [2.08], "C6–Al(s)": [2.55], "H10–Al(s)": [1.7], "I11–Al(s)": [2.9], "Ta12–Al(s)": [2.75, 3.01, 3.03, 3.28], "Ta12–Ta(s)": [2.84], "I13–Al(s)": [2.76, 3.12], "I15–Al(s)": [2.75], "I16–Al(s)": [2.83, 3.24]}, "own_bonds_Å": {"Al1–C6": 2.08, "Al1–H10": 1.81, "Al1–I11": 2.71, "Ta12–I13": 2.98, "Ta12–I14": 2.87, "Ta12–I15": 2.91, "Ta12–I16": 3.04}, "bader_charge_e": -3.02, "bader_charges_e": {"Al1": 1.49, "C2": -0.76, "C6": -0.79, "I11": -0.68, "Ta12": 0.66, "I13": -0.57, "I14": -0.46, "I15": -0.56, "I16": -0.57}, "work_function_eV": {"clean": 4.01, "with_it": 4.81}, "d_band_centre_of_the_bonded_atoms_when_clean_eV": 0.47, "largest_move_of_a_slab_atom_Å": 0.3, "wavenumbers_cm-1": "34i 23 29 31 40 46 49 58 62 68 72 77 86 96 99 106 122 128 137 143 162 176 186 200 264 300 323 404 475 505 538 630 647 709 1108 1147 1185 1358 1377 1385 1402 1428 2872 2882 2951 2972 3014 3018", "structure_Å": "Al1 0.00 0.00 1.47; C2 2.10 1.57 2.01; H3 2.91 2.05 2.57; H4 2.49 0.58 1.72; H5 1.30 1.48 2.77; C6 1.12 -1.39 2.54; H7 2.21 -1.32 2.67; H8 0.68 -1.06 3.50; H9 0.83 -2.45 2.46; H10 -1.29 -1.25 1.67; I11 -1.55 1.73 2.87; Ta12 2.44 4.96 1.61; I13 -0.26 5.91 2.45; I14 2.03 4.12 4.32; I15 3.61 7.37 2.77; I16 5.13 3.83 2.44; Ta(s) 0.07 0.44 -1.27; Al(s) 1.49 -1.70 0.04; Al(s) -1.40 -1.73 0.04; Al(s) 1.42 2.46 0.26; Al(s) -1.31 2.56 0.10; Ta(s) 2.81 4.76 -1.20; Al(s) 4.18 2.67 0.05; Al(s) 1.42 7.00 0.05; Al(s) 4.21 6.92 0.12; Al(s) -1.32 6.87 0.08; Al(s) 6.88 2.64 -0.01"}}, "run_times": ["a search for a fragment's poses with the learned potential PET-MAD (95 atoms): 520 s on 16 vCPUs (Intel Xeon).", "a search for a step's saddles with the learned potential PET-MAD (100 atoms): 3,973 s on 16 vCPUs (AMD EPYC).", "rev-vdW-DF2 search for a saddle and its ends in our DFT code, with the learned potential PET-MAD choosing the steps, 2 runs (100 atoms): 552 to 2,328 s each on 16 vCPUs (AMD EPYC, Intel Xeon).", "rev-vdW-DF2 relaxation of a slab in our DFT code (84 atoms): 35 s on 16 vCPUs (AMD EPYC).", "rev-vdW-DF2 single point on a slab in our DFT code, with a search for lower electronic states, 3 runs (84 to 100 atoms): 18 to 291 s each on 16 vCPUs (AMD EPYC).", "r²SCAN+rVV10 single point on a slab in our DFT code, with a search for lower electronic states, 2 runs (84 to 100 atoms): 126 to 666 s each on 16 vCPUs (AMD EPYC, Intel Xeon).", "optB88-vdW single point on a slab in our DFT code, with a search for lower electronic states, 2 runs (84 to 100 atoms): 29 to 177 s each on 16 vCPUs (AMD EPYC, Intel Xeon).", "RPBE single point on a slab in our DFT code, with a search for lower electronic states, 2 runs (84 to 100 atoms): 28 to 46 s each on 16 vCPUs (AMD EPYC).", "searches for saddles and their ends with a learned potential, and not DFT (100 atoms): 36 s on one shared H100.", "rev-vdW-DF2 force constants of an adsorbate by finite differences in our DFT code, 3 runs (100 atoms): 715 to 967 s each on 16 vCPUs (AMD EPYC)."]}